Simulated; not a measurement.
{"formula": "Sc4Ir2PdZn", "space_group": "R-3m", "property": "Bader charges", "method": {"name": "r²SCAN, with Bader's analysis of the density", "program": "our DFT code", "known_error": "In our tests on over 100 crystals, our DFT code's and VASP's mean charges of an element differed by 0.01 e in the median, and by about 0.3 e at most, in perchlorates, where our DFT code's match a calculation with all the electrons."}, "notes": ["A Bader charge is not an oxidation state: in a salt it's usually smaller, and in an alloy it also counts how the atoms share the space.", "Our own script averages the atoms' charges, and gives any maximum of the density on a bond between two like atoms of a non-metal or metalloid to those atoms.", "Electrons between the atoms, as in an electride, count as an atom's unless the density has a maximum there.", "The values leave out spin–orbit coupling."], "structure": {"cell": {"a": 4.6, "c": 22.577}, "sites": [["Sc", "6c", 0, 0, 0.1243], ["Sc", "6c", 0, 0, 0.3743], ["Ir", "6c", 0, 0, 0.2488], ["Pd", "3a", 0, 0, 0], ["Zn", "3b", 0, 0, 0.5]], "relaxed_in": "r²SCAN", "starting_structure": "a calculated one from the Alexandria database"}, "values": {"mean_charges_e": {"Sc": 1.59, "Ir": -2.24, "Pd": -1.27, "Zn": -0.62}, "mean_basin_volumes_Å3": {"Sc": 10.3, "Ir": 28.2, "Pd": 22.0, "Zn": 18.1}}, "ground_state": {"method": "r²SCAN", "program": "our DFT code", "energy_above_hull_meV_per_atom": 4, "magnetic_order": "none"}, "run_times": {"this_property": ["Our DFT code, r²SCAN single point with Bader charges (8 atoms, 864 k-points): 29 s on 4 vCPUs (AMD EPYC)."]}}